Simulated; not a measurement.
{"film": "amorphous In–Ga–Zn oxide (In:Ga:Zn = 3:2:1)", "defect": "one added H", "method": "Plane-wave PAW DFT in VASP 6.6.1, with the potentials In_d, Ga_d_GW, Zn, O and H, at 450 eV, in a periodic amorphous cell of about 72 metal atoms, made self-consistent at the one k-point (¼, ¼, ¼). Each run begins with a rough one in PBEsol, which in a charged cell gives a BRMIX warning, as it starts from neutral atoms. Every run is a single point at a structure that r²SCAN relaxed in our DFT code, in a cell that a learned potential had quenched. A defect's structure is a minimum from a search about one site. It needn't be the lowest there, nor its charge the stable one. The cell has one defect for about 100 O, and a uniform background cancels any charge. Its O are matched to the perfect film's by the least movement, which also names any vacant site, and a distance from the defect is from the nearest of that site and its H. r²SCAN and LAK are meta-GGAs, and HSE06 is a screened hybrid. A shift is a core electron's binding energy, as XPS sees it, less its element's mean in the perfect cell. An initial-state shift has no hole, and is that of the depth of r²SCAN's 1s level, for the metals too. A shift with the hole comes from the cost in total energy of taking an electron from one atom's O 1s, In 3d, Ga 2p or Zn 2p shell and out of the cell, while the valence electrons relax, without spin, and the atoms and the other core electrons are held. That cost less the 1s level's depth is set against its mean over eight O, or two atoms of that metal, drawn at random from the perfect cell, and the difference is added to the initial-state shift. A defect's cell is aligned with the perfect one on the levels of the half of the atoms that lie furthest from the defect. The atoms described are any hydroxyl's O, the nearest metal to any H on metal and, where electrons are trapped, the nearby metal or pair of metals whose spheres gain most s electrons in r²SCAN. Beside an H, those must also match the metals that hold the electrons in our DFT code. If that leaves no O or no metal, the most changed one is added, which is that within 4 Å whose 1s level the defect moves most, up or down. In, Ga and Zn count as bonded to O within 2.65, 2.35 and 2.5 Å, and to H within 2.45, 2.2 and 2.25, and H to O within 1.3.", "film's_making": "The film is modelled by 8 cubic, periodic and stoichiometric cells of 174 atoms, with no surface and no hydrogen of their own. A learned potential cooled each from a melt, at 10 K/ps from 1,900 to 700 K, at no pressure. r²SCAN relaxed the cells to zero pressure, though a cube keeps a shear stress of about 1 GPa, and aged them: it put a vacancy (neutral, and +2) or a proton at each O, or a hydride beside each metal atom, relaxed, undid that and relaxed again, and kept any form that was over 0.04 eV lower with no O–O or metal–metal bond. A wider search can still find lower ones. A sputtered or ALD film isn't made so, and its structure may differ.", "known_errors": "An initial-state shift can have the wrong sign beside a defect: in our first 450 or so defects, r²SCAN's hole added 0.4 to 1.0 eV at a hydroxyl, and took 0.3 to 1.0 eV from a metal with trapped electrons, 0.2 ± 0.1 from a hydride's metal and 0.1 ± 0.2 from an O beside a vacancy. Beside a charged defect that was alone, with no free carriers, the shifts would be roughly 0.2 eV higher for each positive charge and lower for each negative one, which can be 100% of them, and that isn't added. The few drawn atoms leave the zero of the shifts with a hole unsure by about 0.04 eV, or 8% of a shift of 0.5 eV. In five defects' cells, a cutoff of 600 eV or four k-points moved r²SCAN's shifts by at most 0.01 eV, or 2% of their mean size. Between gases, such shifts were within about 5% of those of PySCF with all electrons, though each metal had only two or three gases. No larger cell was tried, and no second code has repeated a film.", "lab_check": "Against hydroxyls' measured O 1s shifts in eight crystalline hydroxides and oxyhydroxides, r²SCAN's were 14% (0.16 eV) off on average, mostly too small, which passes our bar of 25%. LAK's and HSE06's were 12% off. In amorphous InGaZnO₄, ZnGa₂O₄ and ZnAl₂O₄, seven separations of O 1s from a metal's line, less the same in that metal's own oxide, were 92% (0.23 eV) off in r²SCAN, which misses that bar, though the sources themselves scatter by 0.1 to 0.3 eV. The shifts of metal–metal bonds in GaSe and InSe had the right sign and were 33% too small, but are too few for a test. No shift at a vacancy or a hydride was checked.", "series": "XPS shifts: added H atoms in amorphous In–Ga–Zn oxide (In:Ga:Zn = 3:2:1)", "cell": {"name": "cell 3, site 141", "atoms_with_no_defect": "In36 Ga24 Zn12 O102", "side_Å": 12.99, "film's_density_g/cm³": 6.15}, "charge": "−1", "hydrogen_is": "H on metal", "atoms_within_4_Å_of_the_defect_or_described_below,_by_their_numbers_in_this_cell,_xyz_in_Å": "H 174: 0.00 0.00 0.00; In 28: -1.68 0.73 -0.09; In 16: 1.65 -0.88 0.31; O 96: 2.00 1.01 -0.85; O 131: -1.50 -0.47 1.86; O 164: -0.73 -0.27 -2.31; O 166: 1.33 -0.33 2.43; Zn 67: -0.51 -2.22 -2.00; O 141: 1.42 -2.22 -1.73; In 23: -1.01 -2.48 1.67; Ga 56: -0.31 0.17 3.15; O 160: 1.09 -2.86 0.93; O 86: -1.60 -2.78 -0.43; Ga 43: 1.54 2.79 -0.73; In 11: 1.00 0.54 -3.11; O 153: -2.10 2.20 1.35; O 87: -3.32 -0.19 -1.00; O 134: -1.95 2.54 -1.41; O 98: 0.32 3.52 0.41; O 145: 0.74 2.67 -2.45; Zn 68: -0.28 3.07 2.15; O 149: 3.73 -0.89 -0.23", "about_this_form": ["This form came from a search for H on metal, which usually isn't the lowest at this charge: in r²SCAN a hydroxyl beside a metal–metal bond is often lower.", "The film doesn't go back once this defect is undone, so its changes include a lasting rearrangement."], "atoms": [{"line": "O 1s of atom 164", "is": "the most changed O within 4 Å", "neighbours_(and_how_many_O_each_metal_has)": "Zn at 1.99 Å (4 O), In at 2.07 Å (6 O), In at 2.11 Å (6 O), In at 2.61 Å (5 O)", "from_the_defect_Å": 2.44, "in_the_perfect_film": "Zn at 2.04 Å (4 O), In at 2.09 Å (6 O), In at 2.18 Å (6 O), In at 2.30 Å (5 O)", "moved_from_there_Å": 0.15, "initial-state_shift_in_r²SCAN_eV": 0.03, "of_which_the_change_from_the_perfect_film_eV": -0.39, "shift_with_the_hole_eV": {"r²SCAN": -0.2, "LAK": -0.21, "HSE06": -0.2}}, {"line": "In 3d of atom 28", "is": "the nearest metal to an H on metal", "neighbours": "O at 2.08, 2.10, 2.26, 2.30 and 2.61 Å; H at 1.83 Å; nearest metal In at 3.44 Å", "from_the_defect_Å": 1.83, "in_the_perfect_film": "O at 2.07, 2.10, 2.13, 2.14 and 2.30 Å; nearest metal In at 3.27 Å", "moved_from_there_Å": 0.24, "initial-state_shift_in_r²SCAN_eV": 0.36, "of_which_the_change_from_the_perfect_film_eV": 0.24, "shift_with_the_hole_eV": {"r²SCAN": 0.11, "LAK": 0.09, "HSE06": 0.14}}], "other_atoms_within_4_Å": {"columns": "the atom (and its neighbours), its distance from the defect in Å, its initial-state shift in r²SCAN, and the change in that from the perfect film, in eV", "rows": ["In 16 (5 O and 1 H, was 6 O) 1.90 0.59 0.28", "O 96 (In2Ga2) 2.39 0.34 -0.26", "O 131 (In2Ga, was In3) 2.44 -0.37 -0.31", "O 166 (In2Ga) 2.79 -0.01 -0.09", "Zn 67 (4 O) 3.03 0.09 -0.05", "O 141 (In2GaZn) 3.15 0.24 0.04", "In 23 (6 O) 3.15 0.00 -0.18", "Ga 56 (4 O) 3.17 -0.22 -0.56", "O 160 (In3, was In4) 3.19 -0.13 0.11", "O 86 (InGaZn2) 3.24 0.67 0.16", "Ga 43 (4 O) 3.27 -0.09 -0.08", "In 11 (6 O) 3.31 0.52 -0.08", "O 153 (In2Zn2) 3.32 -0.17 -0.04", "O 87 (In2Zn2) 3.47 0.06 0.06", "O 134 (In2Ga2) 3.50 -0.25 -0.14", "O 98 (GaZn2) 3.56 -0.04 -0.06", "O 145 (In2Ga2) 3.70 0.30 -0.06", "Zn 68 (4 O) 3.76 0.23 -0.14", "O 149 (In2Ga) 3.84 0.04 0.12"]}, "initial-state_shifts_in_r²SCAN_of_the_cell's_102_O": {"mean_change_from_the_perfect_film_of_the_13_within_4_Å_eV": -0.06, "greatest_eV": {"here": 0.71, "at_the_same_sites_in_the_perfect_film": 0.74}, "number_over_+0.8_eV": {"here": 0, "at_the_same_sites_in_the_perfect_film": 0}}, "rough_addition_to_the_shifts_beside_the_defect_if_it_were_alone,_with_no_background_or_free_carriers,_as_a_point_charge_in_the_film's_calculated_static_permittivity_eV": -0.18, "mean_seconds_for_one_hole_on_16_vCPUs,_with_the_last_two_starting_from_r²SCAN's_orbitals": {"the start in PBEsol": 236, "r²SCAN": 382, "LAK": 508, "HSE06": 2496}, "run_times": ["r²SCAN ground state, with core levels and field gradients, in VASP, 2 runs (174 to 175 atoms): 887 to 928 s each on 16 vCPUs (AMD EPYC).", "single points with a core hole in r²SCAN, then LAK, then HSE06, in VASP, 2 runs (175 atoms): 3,004 to 4,243 s each on 16 vCPUs (AMD EPYC, Intel Xeon).", "LAK ground state, with core levels and field gradients, in VASP (175 atoms): 717 s on 16 vCPUs (AMD EPYC).", "HSE06 ground state, with core levels and field gradients, in VASP (175 atoms): 4,688 s on 16 vCPUs (AMD EPYC)."]}